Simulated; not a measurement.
{"formula": "NbNiPd2", "space_group": "Pmmn", "property": "relaxed structure and formation energy", "method": {"name": "r²SCAN", "program": "dft", "known_error": "On alloys and other crystals with few anions or none in our tests, it missed measured formation enthalpies by 0.05 eV per atom and volumes by 1.5% on average. Its competing phases and elements may have used any of our builds. Put on one zero, their energies agreed within 0.13 meV per atom in nine of ten, but about one magnetic run in fifty ended in another state."}, "notes": ["A learned potential took the relaxation's first steps, and DFT finished it. No distortion of lower symmetry was looked for, except any that an order of spins or orbitals brings, so the crystal may be unstable against one.", "The hull is built from a list of measured and predicted phases of these elements, in the same method. Most of those were relaxed by a learned potential and then loosely by DFT, which in a few left the potential's cell as it was.", "In our tests the cohesive energies of 22 transition metals missed by 0.4 eV per atom on average, and a compound carries its elements' errors in proportion.", "The states at the Fermi level are averaged over about 0.1 eV.", "The formation energy is relative to bcc Nb, ferromagnetic fcc Ni and fcc Pd (ferromagnetic in r²SCAN, unlike the real metal; the moments lower that metal by about 10 meV per Pd atom).", "Our list of phases has no other structure of this formula, so none was compared."], "values": {"formation_energy_eV_per_atom": -0.352, "energy_above_hull_meV_per_atom": 36, "cohesive_energy_eV_per_atom": 5.17, "band_gap_eV": 0.0, "states_at_fermi_level_per_eV_per_atom": 0.55, "unenhanced_sommerfeld_coefficient_mJ_per_K2_per_mol_of_atoms": 1.3, "density_g_per_cm3": 10.59, "volume_Å3_per_atom": 14.29, "magnetic_order": "none", "dimensions_of_bonding": 3, "is_polar": false, "nearest_neighbours_Å": {"Nb–Ni": 2.65, "Nb–Pd": 2.66}, "neighbours": {"Nb": "4 Ni (2 at 2.65 and 2 at 2.68 Å) and 8 Pd (2 at 2.66, 4 at 2.75 and 2 at 2.84 Å) [anticuboctahedron]", "Ni": "4 Nb (2 at 2.65 and 2 at 2.68 Å) and 8 Pd (6 at 2.73 and 2 at 2.78 Å) [anticuboctahedron]", "Pd": "4 Nb (1 at 2.66, 2 at 2.75 and 1 at 2.84 Å), 4 Pd (2 at 2.68 and 2 at 2.73 Å) and 4 Ni (3 at 2.73 and 1 at 2.78 Å) [anticuboctahedron]"}, "shortest_distances_of_other_pairs_Å": {"Nb–Nb": 3.74, "Ni–Ni": 3.8}, "lowest_mixture_of_other_formulas": [{"formula": "NbPd3", "space_group": "Pmmn", "share_of_atoms": 0.667, "formation_energy_eV_per_atom": -0.442, "structure_is_from": "the Materials Project"}, {"formula": "NbNi3", "space_group": "Pmmn", "share_of_atoms": 0.333, "formation_energy_eV_per_atom": -0.281, "structure_is_from": "the Materials Project"}], "energy_above_that_mixture_meV_per_atom": 36}, "structure": {"origin_choice": 2, "cell": {"a": 4.436, "b": 5.36, "c": 4.807}, "sites": [["Nb", "2a", 0.25, 0.25, 0.1431], ["Ni", "2b", 0.25, 0.75, 0.1591], ["Pd", "4e", 0.25, 0, 0.6651]], "relaxed_in": "r²SCAN", "before_relaxation": {"source": "a calculated one from the Alexandria database", "space_group": "Pmmn", "origin_choice": 2, "cell": {"a": 4.476, "b": 5.425, "c": 4.858}, "sites": [["Nb", "2a", 0.25, 0.25, 0.1449], ["Ni", "2b", 0.25, 0.75, 0.1598], ["Pd", "4e", 0.25, 0, 0.6659]]}}, "notes_on_the_results": {"notes": ["No lower state came from starting with parallel or opposed spins."]}, "run_times": {"relaxation_and_ground_state": ["The learned potential PET-OMat, first guess at the structure, which DFT may not use (8 atoms): 9 s on 4 vCPUs (AMD EPYC).", "r²SCAN single point, 9 runs (8 atoms): from 10 s (300 k-points, light settings) to 25 s (300 k-points, spin-polarised, light settings) on 4 vCPUs (AMD EPYC), summing to 2.5 min.", "r²SCAN single point, 4 runs (16 atoms, spin-polarised, light settings): from 10 s (150 k-points) to 17 s (144 k-points) on 16 vCPUs (AMD EPYC), summing to 54 s.", "r²SCAN relaxation, 2 runs (8 atoms): 9 s (336 k-points, 5 steps) and 15 s (784 k-points, 4 steps) on 16 vCPUs (AMD EPYC).", "r²SCAN single point with band energies (8 atoms, 420 k-points, bands at 320 k-points): 6 s on 16 vCPUs (AMD EPYC).", "Together these used 33 vCPU-minutes."]}}